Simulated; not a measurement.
{"formula": "YVO4", "space_group": "Cmcm", "property": "lattice thermal conductivity", "of": {"temperature_K": 300}, "method": {"name": "harmonic phonons by finite displacements in r²SCAN", "program": "Our DFT code for the forces and phonopy 4.13 for the interpolation, with our own scripts for the force constants and sums", "known_error": "In our tests of r²SCAN, 11 of 136 crystals with a measured structure had an imaginary mode, and in 7 crystals whose lowest mode was at 20i to 73i cm⁻¹, VASP's lay within 9 cm⁻¹ of it."}, "notes": ["Wavevectors q are in the reciprocal axes of the conventional cell.", "The remaining notes are on the crystal's structure and ground state.", "In our tests on thirteen oxides of pentavalent V, the gap in r²SCAN was from 13% narrower than the measured one to 30% wider, and more often wider."], "values": {"conductivity_W_per_m_K": null}, "structure": {"cell": {"a": 5.781, "b": 8.639, "c": 7.165}, "sites": [["Y", "4a", 0, 0, 0], ["V", "4c", 0, 0.3648, 0.25], ["O", "8f", 0, 0.2555, 0.0582], ["O", "8g", 0.2452, 0.9757, 0.25]], "relaxed_in": "r²SCAN", "starting_structure": "a calculated one from the Open Quantum Materials Database"}, "ground_state": {"method": "r²SCAN", "program": "our DFT code", "energy_above_hull_meV_per_atom": 97, "magnetic_order": "none"}, "notes_on_the_results": {"notes": ["No conductivity was calculated, since the Boltzmann equation needs every phonon to be real.", "There are imaginary modes at 1 of the 6 wavevectors that were calculated. The lowest calculated mode is 27i cm⁻¹ at q = (1/2, 1/2, 0). It has 68% of its kinetic energy on Y and 24% on O. Y moves furthest. So the crystal would distort at 0 K, unless zero-point motion prevents it. Heat can make such a structure stable, which harmonic phonons can't show.", "The remaining notes are on the crystal's structure and ground state.", "The crystal lies 97 meV per atom above another structure of this formula, a measured one (COD 9009764) in space group I4_1/amd."]}, "run_times": {"this_property": ["Our DFT code, r²SCAN single point, 55 runs: from 12 s (12 atoms, 64 k-points) to 45 s (24 atoms, 32 k-points) on 4 vCPUs (Intel Xeon), summing to 28 min.", "Our DFT code, r²SCAN DFPT permittivity and Born charges with their ground state (12 atoms, 48 k-points, further k-points of its own for the field's response): 10 s on 16 vCPUs (AMD EPYC).", "phonopy, phonon spectrum and thermal properties from given force constants (12 atoms): 3 s on 4 vCPUs (AMD EPYC).", "phonopy, phonon density of states from given force constants (12 atoms): 2 s on 4 vCPUs (AMD EPYC).", "Together these used 1.9 vCPU-hours."]}}